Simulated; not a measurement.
{"formula": "SrLaCoO4", "space_group": "I4mm", "property": "second-order optical susceptibility", "method": {"name": "r²SCAN perturbation theory to third order, for the electrons at low frequency with the ions held, on the structure from r²SCAN+U (U = 2.3 eV on Co)", "program": "The DFT code, with our own scripts for the figures over directions", "known_error": "In our tests on CdTe, ZnGeP₂, GaAs and ZnO, whose gaps in r²SCAN are under 1.5 eV, the largest entries were 1.2, 1.2, 1.35 and 3.2 times those measured with infrared light (ZnO's by Zu et al., arXiv:2304.14532), and a smaller entry was far rougher."}, "notes": ["The response has local fields but no excitons, and keeps r²SCAN's own gap, which is about 0.4 eV on its k-mesh, though a mesh can miss the band edges.", "d is half of χ⁽²⁾, in Voigt's notation with x, y and z along a, b and c. Symmetry, and Kleinman's at low frequency, gives the entries that aren't listed, and all change sign in the inverted crystal.", "A powder's d is Kurtz and Perry's root mean square over orientations, which ignores phase matching. The largest d is a size, without its sign.", "Miller's ratio is the powder's d over the cube of the mean linear susceptibility.", "The remaining notes are on the crystal's structure and ground state.", "In a compound of low-spin Fe, Co or Ni without moments, the gap in r²SCAN+U can be too wide as well as too narrow."], "structure": {"cell": {"a": 3.801, "c": 12.308}, "sites": [["Sr", "2a", 0, 0, 0], ["La", "2a", 0, 0, 0.2797], ["Co", "2a", 0, 0, 0.6352], ["O", "2a", 0, 0, 0.4755], ["O", "2a", 0, 0, 0.7988], ["O", "4b", 0, 0.5, 0.1455]], "relaxed_in": "r²SCAN+U (U = 2.3 eV on Co)", "starting_structure": "a calculated one from the Materials Project"}, "values": {"powder_d_pm_per_V": 22.1, "largest_d_with_pump_and_harmonic_polarised_alike_pm_per_V": 27.7, "light_polarised_for_that_d": "at θ = 32° from z, at any φ", "d_pm_per_V": {"d33": -26.2, "d31": -16.4}, "refractive_indices_for_light_polarised": {"across c": 2.501, "along c": 2.415}, "miller_ratio_pm_per_V": 0.165}, "ground_state": {"method": "r²SCAN+U", "program": "dft", "energy_above_hull_meV_per_atom": 6, "magnetic_order": "none"}, "notes_on_the_results": {"notes": ["The third order and the refractive indices are calculated without the U, so their gap is usually narrower than the ground state's, and the electrons' response may be too large. With the U the electrons' mean linear susceptibility is 4.54, against 5.11 without it, which by Miller's rule would multiply χ⁽²⁾ by about 0.7. Only with the U was the least direct gap checked to be wide enough for us to rely on the third order. The tests that give the known error had no crystal that needs a U.", "The remaining notes are on the crystal's structure and ground state.", "The crystal lies 6 meV per atom above another structure of this formula, one from our own calculations in space group C2/m."]}, "run_times": {"this_property": ["r²SCAN DFPT Raman tensors and χ⁽²⁾ with their ground state (7 atoms, 6×6×6 k-mesh, 13×13×13 k-mesh for the density and further k-points of its own for the field's response): 2.4 min on 16 vCPUs (AMD EPYC)."]}}